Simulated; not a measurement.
{"formula": "SrNi2Rh3", "space_group": "P6/mmm", "property": "magnetocrystalline anisotropy and orbital moments", "method": {"name": "r²SCAN with spin–orbit coupling, in the projected form, by second variation, summed by tetrahedra", "program": "dft", "known_error": "On 20 ferromagnetic metals in our tests, given their measured structures and orders, it had the measured easy direction for 16 and the anisotropy constant within a factor of two for 10, but another order can reverse its sign. r²SCAN has no unique form for spins that can tilt. On 60 random magnets with small cells, in the DFT code but with smearing, older PAW data and coarser k-meshes, the spin–orbit part in its multicollinear form, which we trust less, differed from the projected form's by a median of 21%, and had the other sign for 6. In the projected form, second variation came within 10% of self-consistent runs for 56 of the 58 of those that had both."}, "notes": ["In the calculated order, spins are opposed in all of the Ni–Ni pairs at 3.05 Å and in none at 3.98 Å. The real crystal's pattern can be another.", "The anisotropy is for 0 K, and includes the dipolar energy. We haven't tested the orbital moments against measurements."], "caution": "The crystal's structure or ground state is in some doubt; see the notes after the results.", "values": {"anisotropy_constant_MJ_per_m3": -0.034, "anisotropy_energy_meV_per_magnetic_atom": -0.01, "easy_plane_at_right_angles_to": "c", "direction_is_clear_of_the_k_point_error": false, "orbital_moments_μB": {"spins along c": {"Ni": 0.027}, "spins along a": {"Ni": 0.026}}}, "structure": {"cell": {"a": 5.289, "c": 3.977}, "sites": [["Sr", "1a", 0, 0, 0], ["Ni", "2c", "1/3", "2/3", 0], ["Rh", "3g", 0.5, 0, 0.5]], "relaxed_in": "r²SCAN", "starting_structure": "a calculated one from the Alexandria database"}, "ground_state": {"method": "r²SCAN", "program": "dft", "energy_above_hull_meV_per_atom": 58, "magnetic_order": "antiferromagnetic", "kind_of_order_is_decided_in_this_method": false}, "notes_on_the_results": {"notes": ["Spin–orbit coupling is added to the collinear state by second variation. In r²SCAN the spin moments within atomic spheres are Ni ±0.30 μB.", "The spins come out lying in the plane at right angles to c. Along c they cost 0.0101 meV per magnetic atom more, so K = −0.0337 MJ/m³, to within about 0.0378 from the k-points and how they are summed. K is too near its error, so which direction is easier isn't settled.", "In meV per magnetic atom, the energy along a less that along c is made of −0.0103 from spin–orbit coupling in second variation with smearing, −0.0001 from removing the smearing and +0.0002 from the dipolar fields between the atoms (without a sample's shape). Half the change in each element's spin–orbit energy is Sr +0.0019, Ni +0.0109, Rh −0.0232. That splits what two elements cause together equally between them, and would add up to the first part if second order were exact.", "Orbital moments are means over a site's atoms, projected on orthogonalised (Löwdin) atomic orbitals, in second variation, and positive where parallel to the atom's spin.", "The dipolar part is summed over the spin density of the run without spin–orbit coupling. It leaves out each atom's field on itself, taking an atom to be all the points that lie nearest to it.", "In its projected form, r²SCAN sees the spin density only along the direction that is being tested, so a tilt of the spins away from that direction has no exchange field.", "The finest k-mesh has 3,920 points. The directions' energies are summed on it by tetrahedra, which have no smearing but converge more slowly with the k-mesh. The density, the spin and orbital moments and the elements' shares have a Gaussian smearing of 0.1 eV. The PAW data and the cutoff, of 528 eV, are the defaults of the DFT code.", "The remaining notes are on the crystal's structure and ground state.", "The magnetic order is undecided, since the lowest states are too close to rank with confidence. DFT often gives a metal weak moments that the real one lacks, so this one's may not be real."]}, "run_times": {"this_property": ["r²SCAN single point (6 atoms, 490 k-points, spin-polarised): 38 s on 4 vCPUs (Intel Xeon).", "NumPy and SciPy, dipolar sum over the spin density: 5 s on 4 vCPUs (Intel Xeon).", "r²SCAN single point with force-theorem magnetic anisotropy, continued from the converged state (6 atoms, 490 k-points, 3,920-point k-mesh for the non-self-consistent bands, spin-polarised): 4.1 min on 4 vCPUs (Intel Xeon).", "Together these used 19 vCPU-minutes."]}}